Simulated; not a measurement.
{"formula": "SrLa2WO7", "space_group": "P2_1/c", "property": "large polarons", "method": {"name": "r²SCAN, by Fröhlich's model and Feynman's solution of it, from the band masses, the Born charges and the vibrations at Γ", "program": "dft", "known_error": "In our tests on six simple semiconductors and halides, the electrons' coupling lay within 20% of the value that follows from measurements in five (listed by Devreese, arXiv:cond-mat/0004497) and was half of it in CuCl (whose measured phonon we took from memory), and holes, edges of d or f bands and compounds of Pb, Bi or Po weren't tested."}, "notes": ["Spin–orbit coupling is left out. Where an edge is made of the levels of W, other than s levels, it can change that carrier's mass severalfold, and the other values change with the mass.", "Masses are in electron masses, at the polar phonons' energy from each band edge, and α is the Fröhlich coupling. The model leaves out short-range forces, which can trap a carrier whatever its α.", "Here k is in the reciprocal vectors of the cell that is given.", "The remaining notes are on the crystal's structure and ground state.", "In a wide-gap oxide of Ti, V, Nb, Ta, Mo or W, the gap in r²SCAN is typically 0 to 15% below the measured edge of absorption, by our tests."], "values": {"electron_frohlich_coupling": 4.63, "electron_polaron_binding_meV": 309, "electron_polaron_mass_m_e": 12, "hole_frohlich_coupling": null, "hole_polaron_binding_meV": null, "hole_polaron_mass_m_e": null, "mean_longitudinal_polar_phonon_meV": 62}, "structure": {"cell": {"a": 8.849, "b": 5.786, "c": 12.675, "beta": 105.13}, "sites": [["Sr", "4e", 0.011, 0.0142, 0.365], ["La", "4e", 0.2991, 0.515, 0.4173], ["La", "4e", 0.4297, 0.014, 0.6306], ["W", "4e", 0.212, 0.0382, 0.1646], ["O", "4e", 0.0009, 0.5538, 0.3353], ["O", "4e", 0.1809, 0.2441, 0.0359], ["O", "4e", 0.1941, 0.7266, 0.5748], ["O", "4e", 0.2412, 0.1584, 0.7412], ["O", "4e", 0.259, 0.6139, 0.8022], ["O", "4e", 0.4359, 0.0533, 0.178], ["O", "4e", 0.4951, 0.2411, 0.4896]], "relaxed_in": "r²SCAN", "starting_structure": "a calculated one from the Materials Project"}, "ground_state": {"method": "r²SCAN", "program": "dft", "energy_above_hull_meV_per_atom": 0, "magnetic_order": "none"}, "notes_on_the_results": {"notes": ["ε∞ is 4.46 and ε₀ is 25.6, and 1/ε∞ − 1/ε₀, as a mean over directions, is 0.185. The longitudinal polar modes that screen most lie between 25 and 89 meV. One mean stands for them only roughly.", "Electrons, at a point near k = (0, 0.29, 0): the conductivity mass is 3.5, and α uses ⟨√m⟩² = 2.7. Summed over the polar modes, α is 4.63, and with a mean phonon of 62 meV the length √(ħ/2mω) is 4.8 Å. The polaron is bound by 309 meV, and its mass is 12. By direction and band, the masses run from about 1.8 to 5.4 or more, so one mass stands for them only roughly. So heavy a carrier, with so short a length, may really be a small polaron, which this model doesn't describe. Another valley at a point near k = (0.46, 0, −0.14), 0.05 eV further from the gap, is left out.", "Holes, at a point near k = (0.2, 0, 0.24): the conductivity mass is 7.5, and α uses ⟨√m⟩² = 5.6. Summed over the polar modes, α is 6.71, and with a mean phonon of 62 meV the length √(ħ/2mω) is 3.3 Å. The polaron is bound by 479 meV, and its mass is 100. With the band's anisotropy, the coupling adds to the polaron's mass, to first order, as α = 7.59 would in a round band. By direction and band, the masses run from about 1.9 to 13 or more, so one mass stands for them only roughly. The polaron's binding and mass are unsure, since so strongly coupled a carrier may well trap itself and hop, which a large polaron's model doesn't describe. None of these numbers for the holes counts as a value, since in some directions their band turns back short of the energy at which its mass is fitted, so that the fitted masses jump from one direction to the next.", "Each band within 0.12 eV of an edge is calculated out to 0.4 Å⁻¹ from it, and interpolated smoothly between the calculated directions. The conductivity mass is from the carriers' mean squared speed in those bands, by Boltzmann's weights. Their kT is set to two fifths of the phonons' energy, so that a parabolic band's current would be carried at that energy.", "For the coupling and the range of masses, a band is taken as a parabola in each direction, which understates α and the polaron's mass where it flattens further out. Where it doesn't reach the phonons' energy, the parabola is fitted where it comes nearest to that, and is rough. In the coupling, a split-off band counts by its Boltzmann factor at 300 K, or is left out if it's over 0.04 eV away and flat in some direction. A polaron's mass is the conductivity mass times the factor that Feynman's whole solution gives for the ellipsoid that best fits its band."]}, "run_times": {"this_property": ["r²SCAN DFPT Γ-point phonons, permittivity and Born charges with their ground state (44 atoms, 18 k-points, further k-points of its own for the field's response): 2.7 min on 16 vCPUs (AMD EPYC).", "r²SCAN single point with band energies, 7 runs (44 atoms, 18 k-points): from 10 s (bands at 1 k-point) to 3.1 min (bands at 197 k-points) on 16 vCPUs (AMD EPYC), summing to 6.5 min.", "r²SCAN single point with band energies (44 atoms, 18 k-points, bands at 197 k-points): 2.1 min on 16 vCPUs (Intel Xeon).", "Together these used 3.0 vCPU-hours."]}}